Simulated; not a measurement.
{"formula": "TlInS2", "space_group": "P6_3/mmc", "property": "band gap under pressure", "method": {"name": "r²SCAN, from cells of slightly less and more volume with the shape and atoms relaxed, at 0 K", "program": "dft", "known_error": "In our tests of r²SCAN on nine mostly stiff crystals without moments, the gap's dE/d ln V was on average 1.0 eV from the measured one and its dE/dP 7 meV per GPa, though a soft crystal's error per GPa can be many times that."}, "notes": ["The slopes leave out spin–orbit coupling, which can change them.", "The remaining notes are on the crystal's structure and ground state.", "The measured crystal that matches it was made under high pressure, and may be only metastable at normal pressure.", "With spin–orbit coupling a gap in r²SCAN is usually too narrow, so it needn't be nearer the real one than the gap without."], "caution": "Some of these results are doubtful; see the notes after them.", "structure": {"cell": {"a": 3.862, "c": 14.964}, "sites": [["Tl", "2c", "1/3", "2/3", 0.25], ["In", "2a", 0, 0, 0], ["S", "4f", "1/3", "2/3", 0.5961]], "relaxed_in": "r²SCAN", "starting_structure": "a measured one from the Crystallography Open Database"}, "values": {"gap_slope_with_pressure_meV_per_GPa": -68.7, "gap_slope_with_log_volume_eV": 3.67, "least_direct_gap_slope_with_log_volume_eV": null, "hydrostatic_bulk_modulus_GPa": 53.4}, "ground_state": {"method": "r²SCAN", "program": "dft", "energy_above_hull_meV_per_atom": 0, "band_gap_eV": 0.67, "band_gap_with_spin_orbit_eV": 0.53, "magnetic_order": "none"}, "notes_on_the_results": {"notes": ["With 2% less and more volume (steps of 0.02 in ln V), and the shape and atoms relaxed, the pressure changes by +1.12 and −1.02 GPa, which is a bulk modulus of 53.4 GPa. Each 1% of volume changes a by 0.32% and c by 0.36%.", "The r²SCAN gap changes by −76 meV when squeezed and by +70 meV when stretched, so dE/d ln V is 3.67 eV and dE/dP is −68.7 meV per GPa.", "The least direct gap changes by +10 meV when squeezed and by −51 meV when stretched. Those make no single slope. The squeezed side alone gives a dE/d ln V of −0.49 eV and the stretched side −2.55, and neither counts as a result.", "The remaining notes are on the crystal's structure and ground state.", "Without spin–orbit coupling, a narrow gap in r²SCAN of a compound of Sb, Te, Hg or Tl can be too wide as well as too narrow."]}, "run_times": {"this_property": ["r²SCAN relaxation in a fixed cell, 5 runs (8 atoms, 300 k-points): from 13 s (1 step) to 22 s (3 steps) on 4 vCPUs (AMD EPYC), summing to 84 s.", "r²SCAN single point with band energies, 3 runs (8 atoms, bands at 26 k-points): from 9 s (192 k-points) to 9 s (128 k-points) on 4 vCPUs (AMD EPYC), summing to 27 s.", "Together these used 7.4 vCPU-minutes."]}}